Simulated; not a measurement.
{"formula": "ScRh3B", "space_group": "Pm-3m", "property": "plasma frequency and Fermi velocity", "method": {"name": "r²SCAN", "program": "The DFT code and BoltzTraP2 26.3.1", "known_error": "In our tests on 28 metals, its plasma frequencies missed the measured ones by 13% in the median and were mostly too high, most of all in the magnets Fe and FeSn, at 1.7 and 2.6 times the measured."}, "notes": ["BoltzTraP2 interpolated the bands from 140 irreducible k-points. The sums over the Fermi surface are at 300 K, without spin–orbit coupling. The plasma frequency is Drude's, unscreened. All electrons are taken to have one mean free path λ, which isn't calculated. Correlations that make electrons heavier are left out."], "values": {"plasma_frequency_eV": 3.6, "rms_fermi_velocity_1e5_m_per_s": 3.15, "resistivity_times_mean_free_path_1e-16_ohm_m2": 12.4}, "structure": {"cell": {"a": 4.092}, "sites": [["Sc", "1a", 0, 0, 0], ["Rh", "3c", 0, 0.5, 0.5], ["B", "1b", 0.5, 0.5, 0.5]], "relaxed_in": "r²SCAN", "starting_structure": "a measured one from the Crystallography Open Database"}, "ground_state": {"method": "r²SCAN", "program": "dft", "energy_above_hull_meV_per_atom": 0, "magnetic_order": "none"}, "run_times": {"this_property": ["r²SCAN single point with band energies, 3 runs (5 atoms, 686 k-points): from 5 s (bands at 56 k-points) to 6 s (bands at 320 k-points) on 4 vCPUs, summing to 17 s.", "BoltzTraP2, band interpolation and Boltzmann transport, 2 runs (5 atoms, 6 bands): 3 s (56 irreducible k-points) and 3 s (140 irreducible k-points) on 4 vCPUs (Intel Xeon).", "Together these used 92 vCPU-seconds."]}}